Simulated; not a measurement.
{"series": "Adatoms on Mo(110) with Zn in a quarter of its top layer", "what_changes": "the adatom", "about": "These values are gathered from the members' own records, and the series may have further members that aren't given here. A pair of members is compared in the methods that have both. The methods disagree on it if two put it in opposite orders, each by more than any stated margin, and it's otherwise too close to tell if one is within that margin. Signs are counted likewise. A percentage is null where the mean size is within the margin. Agreement between methods doesn't show that they're right.", "quantities": [{"quantity": "barrier for hopping, in the easiest direction, in eV", "methods_and_checks": ["Plane-wave PAW in the DFT code. Sites and paths were searched on a learned potential that was corrected to each member's first method, and were converged in every semilocal one, while any hybrid's values are single points. A barrier for hopping is the highest saddle on the lowest route that was found from the adatom's lowest site to a copy of it, less that site's energy. On flat faces, mostly of metals, r²SCAN+rVV10's barriers have a median error of 26% against 87 measurements, which misses our mark of 20%. No strained, capped, alloyed or partly covered metal was among them."], "members": [{"member": "Co", "r²SCAN+rVV10": 0.638, "PBEsol": 0.905, "RPBE": 0.818}, {"member": "Cu", "r²SCAN+rVV10": 0.4, "PBEsol": 0.427, "RPBE": 0.409}, {"member": "Mo", "r²SCAN+rVV10": 1.32, "PBEsol": 1.439, "RPBE": 1.425}, {"member": "Ru", "r²SCAN+rVV10": 1.192, "PBEsol": 1.225, "RPBE": 1.187}, {"member": "W", "r²SCAN+rVV10": 1.637, "PBEsol": 1.687, "RPBE": 1.703}], "agreement": {"margin": 0.02, "all methods": {"on_each_member's_sign": {"agree": 5, "disagree": 0}, "on_each_pair's_order": {"agree": 10, "disagree": 0}}, "PBEsol against r²SCAN+rVV10": {"on_each_member's_sign": {"agree": 5, "disagree": 0}, "on_each_pair's_order": {"agree": 10, "disagree": 0}, "mean_difference": 0.0992, "mean_absolute_difference_as_percent_of_the_mean_size": 9.6, "mean_absolute_difference_in_changes_between_members_as_percent_of_their_mean_size": 17.9}, "RPBE against r²SCAN+rVV10": {"on_each_member's_sign": {"agree": 5, "disagree": 0}, "on_each_pair's_order": {"agree": 10, "disagree": 0}, "mean_difference": 0.071, "mean_absolute_difference_as_percent_of_the_mean_size": 7.0, "mean_absolute_difference_in_changes_between_members_as_percent_of_their_mean_size": 14.8}}}, {"quantity": "barrier for exchange with a surface atom, in eV", "methods_and_checks": ["Plane-wave PAW in the DFT code. Sites and paths were searched on a learned potential that was corrected to each member's first method, and were converged in every semilocal one, while any hybrid's values are single points. In an exchange the adatom takes a surface atom's place, and that atom becomes the adatom. On flat faces, mostly of metals, r²SCAN+rVV10's barriers have a median error of 26% against 87 measurements, which misses our mark of 20%. No strained, capped, alloyed or partly covered metal was among them."], "members": [{"member": "Co", "r²SCAN+rVV10": 0.788, "PBEsol": 0.744, "RPBE": 0.762}, {"member": "Cu", "r²SCAN+rVV10": 0.827, "PBEsol": 0.799, "RPBE": 0.777}, {"member": "Mo", "r²SCAN+rVV10": 1.202, "PBEsol": 1.078, "RPBE": 1.079}, {"member": "Ru", "r²SCAN+rVV10": 1.002, "PBEsol": 0.909, "RPBE": 0.91}, {"member": "W", "r²SCAN+rVV10": 1.2, "PBEsol": 1.091, "RPBE": 1.082}], "agreement": {"margin": 0.02, "all methods": {"on_each_member's_sign": {"agree": 5, "disagree": 0}, "on_each_pair's_order": {"agree": 8, "disagree": 0, "too_close_to_tell": 2}}, "PBEsol against r²SCAN+rVV10": {"on_each_member's_sign": {"agree": 5, "disagree": 0}, "on_each_pair's_order": {"agree": 9, "disagree": 0, "too_close_to_tell": 1}, "mean_difference": -0.0796, "mean_absolute_difference_as_percent_of_the_mean_size": 7.9, "mean_absolute_difference_in_changes_between_members_as_percent_of_their_mean_size": 21.4}, "RPBE against r²SCAN+rVV10": {"on_each_member's_sign": {"agree": 5, "disagree": 0}, "on_each_pair's_order": {"agree": 8, "disagree": 0, "too_close_to_tell": 2}, "mean_difference": -0.0818, "mean_absolute_difference_as_percent_of_the_mean_size": 8.1, "mean_absolute_difference_in_changes_between_members_as_percent_of_their_mean_size": 21.8}}}, {"quantity": "adsorption energy, in eV", "methods_and_checks": ["Plane-wave PAW in the DFT code. Sites and paths were searched on a learned potential that was corrected to each member's first method, and were converged in every semilocal one, while any hybrid's values are single points. An adsorption energy is from the clean slab and the free atom, and is negative where the atom binds. Against 26 measured adsorption energies of metal atoms, nearly all on metals, r²SCAN+rVV10's median error is 26% (0.53 eV; always guessing the measured median gives 15%), and it binds too strongly in 21. That misses our mark of 10%."], "members": [{"member": "Co", "r²SCAN+rVV10": -4.098, "PBEsol": -5.052, "RPBE": -3.804}, {"member": "Cu", "r²SCAN+rVV10": -3.66, "PBEsol": -3.653, "RPBE": -2.861}, {"member": "Mo", "r²SCAN+rVV10": -4.717, "PBEsol": -5.807, "RPBE": -4.588}, {"member": "Ru", "r²SCAN+rVV10": -5.988, "PBEsol": -6.972, "RPBE": -5.553}, {"member": "W", "r²SCAN+rVV10": -6.374, "PBEsol": -7.245, "RPBE": -5.989}], "agreement": {"margin": 0.02, "all methods": {"on_each_member's_sign": {"agree": 5, "disagree": 0}, "on_each_pair's_order": {"agree": 10, "disagree": 0}}, "PBEsol against r²SCAN+rVV10": {"on_each_member's_sign": {"agree": 5, "disagree": 0}, "on_each_pair's_order": {"agree": 10, "disagree": 0}, "mean_difference": -0.778, "mean_absolute_difference_as_percent_of_the_mean_size": 15.7, "mean_absolute_difference_in_changes_between_members_as_percent_of_their_mean_size": 31.5}, "RPBE against r²SCAN+rVV10": {"on_each_member's_sign": {"agree": 5, "disagree": 0}, "on_each_pair's_order": {"agree": 10, "disagree": 0}, "mean_difference": 0.408, "mean_absolute_difference_as_percent_of_the_mean_size": 8.2, "mean_absolute_difference_in_changes_between_members_as_percent_of_their_mean_size": 20.2}}}]}